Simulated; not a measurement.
{"formula": "La2NiAuN", "space_group": "P4/mmm", "property": "plasma frequency and Fermi velocity", "method": {"name": "r²SCAN", "program": "The DFT code and BoltzTraP2 26.3.1", "known_error": "In our tests on 28 metals, its plasma frequencies missed the measured ones by 13% in the median and were mostly too high, most of all in the magnets Fe and FeSn, at 1.7 and 2.6 times the measured."}, "notes": ["BoltzTraP2 interpolated the bands from 195 irreducible k-points. The sums over the Fermi surface are at 300 K, without spin–orbit coupling. The plasma frequency is Drude's, unscreened. All electrons are taken to have one mean free path λ, which isn't calculated. Correlations that make electrons heavier are left out.", "These are the figures of the magnetic order that is given, and can change much with that order."], "caution": "The crystal's structure or ground state is in some doubt; see the notes after the results.", "values": {"plasma_frequency_eV": 4.48, "rms_fermi_velocity_1e5_m_per_s": 4.55, "resistivity_times_mean_free_path_1e-16_ohm_m2": 12.3, "lowest_plasma_frequency_eV": 4.25, "highest_plasma_frequency_eV": 4.91, "resistivity_times_mean_free_path_along_best_axis_1e-16_ohm_m2": 9.51, "resistivity_times_mean_free_path_along_worst_axis_1e-16_ohm_m2": 14.4, "spin_polarisation_of_current_percent": 18}, "structure": {"cell": {"a": 5.249, "c": 3.709}, "sites": [["La", "2e", 0, 0.5, 0.5], ["Ni", "1a", 0, 0, 0], ["Au", "1c", 0.5, 0.5, 0], ["N", "1b", 0, 0, 0.5]], "relaxed_in": "r²SCAN", "starting_structure": "a calculated one from the Alexandria database"}, "ground_state": {"method": "r²SCAN", "program": "dft", "energy_above_hull_meV_per_atom": 108, "magnetic_order": "ferromagnetic"}, "notes_on_the_results": {"notes": ["The plasma frequency is 4.25 eV in the ab plane and 4.91 along c, with a root mean square of 4.48.", "The resistivity times λ is 14.4 × 10⁻¹⁶ Ω m² in the ab plane and 9.51 along c, with a harmonic mean of 12.3.", "The mean plasma frequency is 3.43 eV for the majority spin and 2.87 eV for the minority spin, which add in squares. In these sums the two spins have 0.29 and 0.47 states per eV and atom, with root-mean-square velocities of 5.68 and 3.70 × 10⁵ m/s. With one relaxation time, the current's spin polarisation is 18%, in favour of the majority spin.", "The remaining notes are on the crystal's structure and ground state.", "DFT often gives a metal weak moments that the real one lacks, so this one's may not be real."]}, "run_times": {"this_property": ["r²SCAN single point with band energies (5 atoms, 896 k-points, bands at 84 k-points, spin-polarised): 18 s on 4 vCPUs (AMD EPYC).", "r²SCAN single point with band energies, 2 runs (5 atoms, 896 k-points, spin-polarised): 6 s (bands at 195 k-points) and 11 s (bands at 320 k-points) on 16 vCPUs (AMD EPYC).", "BoltzTraP2, band interpolation and Boltzmann transport, 2 runs (5 atoms, 10 bands): 12 s (84 irreducible k-points) and 13 s (195 irreducible k-points) on 4 vCPUs (AMD EPYC).", "Together these used 7.4 vCPU-minutes."]}}